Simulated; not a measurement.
{"guest": "S", "face": "ScSi(010)", "about": "S in place of Sc, from the face inwards. That bears on whether it gathers at the face of a growing film of ScSi, or is buried in it. The face was cut from the crystal with a = 3.98, b = 9.87, c = 3.66 Å, with Sc outermost.", "method": "Plane-wave PAW DFT in VASP 6.6.1, with its usual datasets at 450 eV. rev-vdW-DF2 made the structures, from the proposals of the learned potential PET-MAD. RPBE, BEEF-vdW and r²SCAN+rVV10 are single points on those, with all lengths scaled to each one's own lattice. The face is an ideal one, in a small cell with no other defect, and energies are electronic unless they say otherwise. The slab is Sc24Si24, 12.5 Å thick with its lowest 16 atoms held, in a cell of 0.58 nm² by 26.1 Å. Its k-mesh is 3×3 for structures and 4×4 shifted for energies, which are extrapolated from a Gaussian smearing of 0.2 eV, and have a dipole correction. The slab's runs have no spin, and each state was tested for a magnet from one start in rev-vdW-DF2. Against rev-vdW-DF2's, lengths are +1.2% in RPBE, +0.1% in BEEF-vdW, +0.2% in r²SCAN+rVV10. The guest is counted from H2S less H2, in the gas, and the atom that it replaces from solid Sc, which needn't be in equilibrium with this compound.", "search": "One Sc atom was replaced in each of 3 of its planes. At each site, PET-MAD relaxed 32 starts up to 1.5 Å off the site, and DFT the lowest one or two that stayed within 2.4 Å of it and left the other atoms on theirs. Any structure in which whole planes of the film had slid was set aside, even if lower, since these values are for the unfaulted film. The guest may be lower between the atoms, on top of the face, or where a neighbour has filled the site, none of which is sought here, and nor is any barrier.", "known_errors": ["Our check against measurements, mostly quoted ones, had only lone atoms in pure metals, with no halogen and only two on a lattice site. It added the interstitials' zero-point energies. For the deepest H's energy against the enthalpy of solution in the bulk, in 14 cases (H), rev-vdW-DF2 was off by a mean 0.11 eV (24% of their mean size), and by 21% in the changes between them, which met our mark. The first figure is 42% in RPBE, 52% in BEEF-vdW and 23% in r²SCAN+rVV10. For the face's state against the deepest, beside the enthalpy of segregation, in 15 cases (C, S, Si and H), rev-vdW-DF2 was off by a mean 0.29 eV (23% of their mean size), and by 56% in the changes between them, which missed our mark. The first figure is 25% in RPBE, 25% in BEEF-vdW and 30% in r²SCAN+rVV10. Those on a lattice site were off by 0.70 eV (50%) and 0.75 eV (79%), against measurements that we had marked beforehand as weak.", "In random samples, the differences between a case's states and tops moved by a mean 0.01 eV (1% of their mean size) and at most 0.10 eV, in 174 cases, with two more k-points each way in rev-vdW-DF2. Lone atoms' formation energies then moved by a mean 0.01 eV (1% of their mean size) and at most 0.14 eV, in 171 cases. The Bader charges' grid wasn't tested.", "Our DFT code, a second code with its own datasets, differed on the energies between states and tops by a mean 0.02 eV (1% of their mean size) and at most 0.14 eV, in 122 cases, and in r²SCAN+rVV10 by a mean 0.02 eV (1% of their mean size) and at most 0.15 eV, in 122 cases. It didn't repeat the formation energies.", "On lattice sites, a larger slab moved those differences in rev-vdW-DF2 by a mean 0.11 eV (13% of their mean size) and at most 0.53 eV, in 18 cases, and the formation energies by a mean 0.09 eV (5% of their mean size) and at most 0.59 eV, in 20 cases.", "Between the atoms, a larger slab moved those differences in rev-vdW-DF2 by a mean 0.08 eV (4% of their mean size) and at most 0.37 eV, in 9 cases, and the formation energies by a mean 0.05 eV (4% of their mean size) and at most 0.20 eV, in 9 cases.", "With three times the starts, on the same potential, 1 of 119 states and 1 of 15 tops were new or over 0.05 eV lower."], "sites": [{"site_under_the_outermost_atoms_Å": 0.0, "the_guest_lies": "beside or over the vacancy, rather than in it", "formation_energy_eV": {"rev-vdW-DF2": 1.0, "RPBE": 1.36, "BEEF-vdW": 1.16, "r²SCAN+rVV10": 1.22, "range": "0.36 eV, 30% of their mean size", "signs": "agree"}, "energy_over_that_at_4.8_Å_eV": {"rev-vdW-DF2": -1.19, "RPBE": -1.3, "BEEF-vdW": -1.25, "r²SCAN+rVV10": -1.24, "range": "0.11 eV, 9% of their mean size", "signs": "agree"}, "in_rev-vdW-DF2": {"move_off_the_site_Å": 1.52, "height_over_the_clean_face's_outermost_atoms_Å": 0.53, "nearest_neighbours_Å": {"Si": [2.33, 2.33], "Sc": [2.48]}, "bader_charge_e": -1.15, "largest_move_of_a_film_atom_Å": 0.19, "it_and_its_neighbours_Å": "S 0.00 0.00 0.53; Si 2.09 -0.39 -0.42; Si -2.09 -0.39 -0.42; Sc 0.00 -2.42 0.02"}}, {"site_under_the_outermost_atoms_Å": 2.6, "the_guest_lies": "beside or over the vacancy, rather than in it", "formation_energy_eV": {"rev-vdW-DF2": 2.14, "RPBE": 2.62, "BEEF-vdW": 2.35, "r²SCAN+rVV10": 2.4, "range": "0.48 eV, 20% of their mean size", "signs": "agree"}, "energy_over_that_at_4.8_Å_eV": {"rev-vdW-DF2": -0.05, "RPBE": -0.04, "BEEF-vdW": -0.06, "r²SCAN+rVV10": -0.06, "range": "0.02 eV, of values near zero", "signs": "agree"}, "in_rev-vdW-DF2": {"move_off_the_site_Å": 1.04, "height_over_the_clean_face's_outermost_atoms_Å": -3.67, "nearest_neighbours_Å": {"Si": [2.13]}, "bader_charge_e": -1.3, "largest_move_of_a_film_atom_Å": 0.41, "it_and_its_neighbours_Å": "S 0.00 0.00 -3.67; Si 0.00 0.00 -5.80"}}, {"site_under_the_outermost_atoms_Å": 4.8, "the_guest_lies": "beside or over the vacancy, rather than in it", "formation_energy_eV": {"rev-vdW-DF2": 2.2, "RPBE": 2.66, "BEEF-vdW": 2.41, "r²SCAN+rVV10": 2.46, "range": "0.46 eV, 19% of their mean size", "signs": "agree"}, "in_rev-vdW-DF2": {"move_off_the_site_Å": 1.14, "height_over_the_clean_face's_outermost_atoms_Å": -3.69, "nearest_neighbours_Å": {"Si": [2.16]}, "bader_charge_e": -1.31, "largest_move_of_a_film_atom_Å": 0.55, "it_and_its_neighbours_Å": "S 0.00 0.00 -3.69; Si 0.00 0.00 -1.53"}}], "doubts": ["Some of these results are doubtful; see the notes after them."], "notes_on_the_results": {"doubts": ["The state at 0.0 Å isn't the lowest that was found. A structure with the guest over 2.4 Å from the site lies 1.37 eV lower, in rev-vdW-DF2 on the structures' mesh, and such structures weren't sought for themselves.", "The state at 2.6 Å may be a magnet, as its test with spin gave no usable energy."]}, "run_times": ["rev-vdW-DF2 single points on a crystal at several volumes in VASP, 2 runs (2 to 4 atoms): 442 to 665 s each on 16 vCPUs (AMD EPYC).", "RPBE single points on a crystal at several volumes in VASP, 2 runs (2 to 4 atoms): 56 to 237 s each on 16 vCPUs (AMD EPYC).", "BEEF-vdW single points on a crystal at several volumes in VASP, 2 runs (2 to 4 atoms): 589 to 801 s each on 16 vCPUs (AMD EPYC, Intel Xeon).", "r²SCAN+rVV10 single points on a crystal at several volumes in VASP, 2 runs (2 to 4 atoms): 231 to 716 s each on 16 vCPUs (AMD EPYC, Intel Xeon).", "a search with the learned potential PET-MAD, 4 runs (48 atoms): 29 to 66 s each on 16 vCPUs (AMD EPYC, Intel Xeon).", "rev-vdW-DF2 relaxation of a slab in VASP, with the learned potential PET-MAD choosing the steps, 6 runs (48 atoms): 479 to 2,369 s each on 16 vCPUs (AMD EPYC, Intel Xeon).", "rev-vdW-DF2 single point on a slab in VASP, with Bader's charges by critic2, 4 runs (48 atoms): 404 to 740 s each on 16 vCPUs (AMD EPYC, Intel Xeon).", "RPBE, BEEF-vdW and r²SCAN+rVV10 single points on a slab in VASP, 4 runs (48 atoms): 854 to 1,732 s each on 16 vCPUs (AMD EPYC, Intel Xeon).", "rev-vdW-DF2 test for spin in VASP, 4 runs (48 atoms): 1,075 to 6,514 s each on 16 vCPUs (AMD EPYC, Intel Xeon).", "rev-vdW-DF2 relaxation of a molecule, and its single points in four functionals, in VASP, 2 runs (2 to 3 atoms): 132 to 206 s each on 16 vCPUs (AMD EPYC)."]}